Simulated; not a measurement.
{"formula": "Ag3Zn4In", "space_group": "Pmma", "property": "Bader charges", "method": {"name": "r²SCAN, with Bader's analysis of the density", "program": "our DFT code", "known_error": "In our tests on over 100 crystals, our DFT code's and VASP's mean charges of an element differed by 0.01 e in the median, and by about 0.3 e at most, in perchlorates, where our DFT code's match a calculation with all the electrons."}, "notes": ["Sites are numbered by element in the order of the structure's list, and are given only where an element's atoms differ by 0.05 e or more.", "A Bader charge is not an oxidation state: in a salt it's usually smaller, and in an alloy it also counts how the atoms share the space.", "Our own script averages the atoms' charges, and gives any maximum of the density on a bond between two like atoms of a non-metal or metalloid to those atoms.", "Electrons between the atoms, as in an electride, count as an atom's unless the density has a maximum there."], "structure": {"cell": {"a": 9.055, "b": 5.811, "c": 4.997}, "sites": [["Ag", "2a", 0, 0, 0], ["Ag", "2e", 0.25, 0, 0.3422], ["Ag", "2f", 0.25, 0.5, 0.3638], ["Zn", "4h", 0, 0.2373, 0.5], ["Zn", "4k", 0.25, 0.2336, 0.826], ["In", "2b", 0, 0.5, 0]], "relaxed_in": "r²SCAN", "starting_structure": "a calculated one from the Alexandria database"}, "values": {"mean_charges_e": {"Ag": -0.27, "Zn": 0.16, "In": 0.16}, "charges_of_unlike_sites_e": {"Ag1": -0.29, "Ag2": -0.22, "Ag3": -0.29}, "mean_basin_volumes_Å3": {"Ag": 18.2, "Zn": 14.4, "In": 19.5}}, "ground_state": {"method": "r²SCAN", "program": "our DFT code", "energy_above_hull_meV_per_atom": 67, "magnetic_order": "none"}, "run_times": {"this_property": ["Our DFT code, r²SCAN single point with Bader charges (16 atoms, 336 k-points): 35 s on 16 vCPUs (Intel Xeon)."]}}